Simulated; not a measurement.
{"formula": "Mg2BN2Br", "space_group": "C2/c", "property": "large polarons", "method": {"name": "r²SCAN, by Fröhlich's model and Feynman's solution of it, from the band masses, the Born charges and the vibrations at Γ", "program": "dft", "known_error": "In our tests on six simple semiconductors and halides, the electrons' coupling lay within 20% of the value that follows from measurements in five (listed by Devreese, arXiv:cond-mat/0004497) and was half of it in CuCl (whose measured phonon we took from memory), and holes, edges of d or f bands and compounds of Pb, Bi or Po weren't tested."}, "notes": ["Spin–orbit coupling is left out. Where an edge is made of the levels of Br, other than s levels, it can change that carrier's mass severalfold, and the other values change with the mass.", "Masses are in electron masses, at the polar phonons' energy from each band edge, and α is the Fröhlich coupling. The model leaves out short-range forces, which can trap a carrier whatever its α.", "Here k is in the reciprocal vectors of the cell that is given.", "The remaining notes are on the crystal's structure and ground state.", "The gap in r²SCAN is typically 20 to 30% too narrow, by our tests."], "caution": "Some of these results are doubtful; see the notes after them.", "values": {"electron_frohlich_coupling": 1.98, "electron_polaron_binding_meV": 87, "electron_polaron_mass_m_e": 0.51, "hole_frohlich_coupling": 4.74, "hole_polaron_binding_meV": 218, "hole_polaron_mass_m_e": null, "mean_longitudinal_polar_phonon_meV": 43}, "structure": {"cell": {"a": 9.143, "b": 6.618, "c": 6.49, "beta": 109.36}, "sites": [["Mg", "8f", 0.2421, 0.1029, 0.1637], ["B", "4e", 0, 0.8869, 0.25], ["N", "8f", 0.1549, 0.1126, 0.822], ["Br", "4e", 0, 0.3693, 0.25]], "relaxed_in": "r²SCAN", "starting_structure": "a calculated one from the Materials Project"}, "ground_state": {"method": "r²SCAN", "program": "dft", "energy_above_hull_meV_per_atom": 6, "magnetic_order": "none"}, "notes_on_the_results": {"notes": ["ε∞ is 3.49 and ε₀ is 9.03, and 1/ε∞ − 1/ε₀, as a mean over directions, is 0.175. The longitudinal polar modes that screen most lie between 20 and 86 meV. One mean stands for them only roughly.", "Electrons, at Γ: the conductivity mass is 0.35, and α uses ⟨√m⟩² = 0.35. Summed over the polar modes, α is 1.98, and with a mean phonon of 43 meV the length √(ħ/2mω) is 15.9 Å. The polaron is bound by 87.5 meV, and its mass is 0.51.", "Holes, at a point near k = (0.56, 0, 0.14): the conductivity mass is 1.8, and α uses ⟨√m⟩² = 2.0. Summed over the polar modes, α is 4.74, and with a mean phonon of 43 meV the length √(ħ/2mω) is 6.6 Å. The polaron is bound by 218 meV, and its mass is 9.3. With the band's anisotropy, the coupling is taken to add to the polaron's mass as α = 5.53 would in a round band. By direction and band, the masses run from about 1.2 to 6.2 or more, so one mass stands for them only roughly. The polaron's mass counts as no value, since at so strong a coupling it rises steeply with any error in α, and the carrier may trap itself."]}, "run_times": {"this_property": ["r²SCAN DFPT Γ-point phonons, permittivity and Born charges with their ground state (12 atoms, 48 k-points, further k-points of its own for the field's response): 28 s on 16 vCPUs (Intel Xeon).", "r²SCAN single point with band energies, 2 runs (12 atoms, 48 k-points): 5 s (bands at 196 k-points) and 12 s (bands at 105 k-points) on 16 vCPUs (AMD EPYC).", "Together these used 12 vCPU-minutes."]}}